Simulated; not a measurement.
{"property": "capture of carriers at a defect's level", "host": "zinc-blende GaAs", "formula": "GaAs", "space_group": "F-43m", "defect": "B on a site of Ga next to S on a site of As", "symbol": "B_Ga–S_As", "level": "(+1/0)", "series": ["Capture at the levels of B_Ga–S_As in zinc-blende GaAs", "Capture at the (+1/0) level of B_Ga in zinc-blende GaAs, alone and with a neighbouring defect", "Capture at the (+1/0) level of S_As in zinc-blende GaAs, alone and with a neighbouring defect"], "method": "Every value is calculated by DFT, and not measured, in our plane-wave PAW DFT code. Each is under its method's name: the screened hybrid HSE06; DD-r²SCAN, which is r²SCAN with a share of 1/ε∞ = 0.086 of unscreened exact exchange; the middle-range hybrid HISS; or plain r²SCAN, whose gap is too narrow. The cell has 216 sites, on r²SCAN's lattice, with one mean-value k-point and smooth cutoffs centred on 300 eV (HSE06 and HISS) and 360 eV (DD-r²SCAN and r²SCAN). The defect's runs and the band edges take large frozen cores for As. Each charge's start came from a search of many sites, shapes and spins in r²SCAN and HSE06, on an earlier build. HSE06 relaxed those starts. To find two states that a downhill path joins, one charge's structure is then given the other charge and relaxed. Each method relaxed both states at those spins, and followed each along the line through the minima, with closed shells kept unpolarised. Lower electronic states were searched for at both minima's structures, and not at the other points. The points take a looser SCF tolerance than the default, which moved a test's energy by under 0.2 meV. Where the carrier leaves its orbital on the defect, the difference of the two curves is extended as a straight line. Levels have Kumagai and Oba's correction (Phys. Rev. B 89, 195205), and count from that method's own band edges. The ions beyond the cell are added, as a second vibration that a point charge displaces, to the relaxation energies, Huang–Rhys factors, light, barriers and cross-sections. Cross-sections follow Alkauskas, Yan and Van de Walle (Phys. Rev. B 90, 075202), on each method's anharmonic curves. All take HSE06's electron–phonon coupling with the bands within 26 meV of the edge, uncorrected for the cell's charge, and a point charge's Sommerfeld factor at HSE06's harmonic mean mass. That analysis is by our own code. There is no spin–orbit coupling, dispersion term, vibrational entropy or narrowing of the gap by vibrations.", "lab_check": {"result": "This kind missed most of the marks that were set before it was compared with measurements. Only its levels passed. The figures are HSE06's, mostly for Si, Ge and GaN, and no gate oxide or silicon nitride was checked.", "levels": "Passed in HSE06 and DD-r²SCAN, and missed in the other two. 55 of 57 were found, and missed by 0.13 eV on average (10% of the gap), and by up to 0.67. DD-r²SCAN's missed by 0.13, HISS's by 0.18 and r²SCAN's by 0.28. Differences within a host missed by 0.14 eV, which is 90% of their mean size, though those over 0.2 eV had the right sign in 93% of pairs. The only three in oxides (Ga₂O₃ and ZnO) were all about 0.4 eV too shallow (34 to 71% of their depth). HSE06's gaps of GaN and AlN are 8% too narrow, and the other hybrids' 5 to 16% too wide. Oxides' gaps may be further off.", "relaxation_energies": "Missed. 20 were too large by 0.17 eV on average (53% of the measured mean), as an offset and not a factor, and the other hybrids' were larger still. In GaN about 0.07 eV of that comes from how the measured ones are defined. Changes within a host were good to 28%, and those over 0.1 eV had the right sign in 96% of pairs. Ten phonon energies were 37% too low, largely as they leave out the ions beyond the cell.", "light": "Missed. All 16 energies were too low, by 0.45 eV on average (17%; DD-r²SCAN's missed by 12% and HISS's by 11%) and by up to 1.3 in ZnO, though changes over 0.2 eV within a host all had the right sign. Ten widths in GaN were within 11% on average, but their order was unreliable.", "cross_sections": "Missed badly. 30 of 44 got a value. The 16 that release under three times their relaxation energy were off by a median factor of 10, and by up to 10⁵. The other 14 were off by a median factor of about 6,000, and by up to 10¹⁰ or more, nearly all too low, as were all 7 at attractive centres.", "barriers": "Missed. The cross-sections' own had a value for only 11, which missed by 0.02 eV on average, or as much as their size. Of the 16 classical barriers on the curves, 8 were under 0.1 eV, and the rest were 0.12 to 2.3 eV. So a high barrier or a small cross-section here doesn't show that the real capture is slow."}, "known_error": "A random sample, of 69 levels of 25 defects, was repeated in HSE06 in a cell about twice as large, at one k-point. In gaps over 2 eV the levels moved by 0.3% of the gap on average, the relaxation energies by 1.5% of their mean and the barriers by 5% of theirs. In narrower gaps those were 1.3%, 7% and 27%, the last mostly in a few cases. Cross-sections typically moved under twofold, but at worst by over 10⁵ (in Ge). By the later, fuller set of those repeats, about one in nine distances between the minima, and one in seven Huang–Rhys factors, moved by 10% or more. Searching 26 crossings in all coordinates changed their barriers by about 20% of their mean, and lowered 5 by over 0.1 eV. In a small cell, VASP's HSE06 repeated 172 sums of the two relaxation energies to 0.3% of their mean in the wider gaps, and to 0.5% in the narrower. In one more it ended in another electronic state, and was 55% higher. A barrier that rests on an extended curve is rough. Searching 61 defects again, with three times the random moves, found a lower state at 7 of their 183 stable charges (4%).", "definitions": "Q is the mass-weighted distance along the straight line from the higher charge's minimum (x = 0) to the lower's (x = 1). A charge's relaxation energy is its energy at the other's structure above its own minimum. Its phonon energy is from the cell's curvature along Q about that minimum, and its Huang–Rhys factor counts the phonons in its relaxation. A barrier on the curves is the least classical energy at which the two states meet, with the carrier at its band's edge. Tunnelling or a crossing off the line can make a real activation energy far lower, and a repulsive centre's field adds to it. Marcus's is (released − λ)²/4λ, for the mean relaxation energy λ, where the two are within twofold. A capture is inverted if it releases more than the final charge's relaxation energy. Light's energies are vertical ones, between the level and that band's edge. They're given where they lie in the gap and both charges keep the carrier on the defect, and don't show that it glows. A width is at half height, for a Gaussian. It takes one vibration along the line for all those in the cell, and so is narrower than they would give wherever soft and stiff ones both take part. A cross-section is for direct capture by many phonons alone, into one final structure, and is the coefficient over √(3kT/m), with the density-of-states mass. It leaves out capture through excited or hydrogen-like states, other vibrations, Auger capture and light, so a real one can be far larger. The carrier is taken to be in its band, though many oxides trap holes by themselves. A host's atom between the sites, with an empty site beside it, has sometimes just swung aside by about 1 Å, with its bonds whole. A small v is a vacancy.", "notes_with_values_in_HSE06_unless_they_name_another_method": ["Some of these results are doubtful; see the notes after them."], "band_gap_eV": {"HSE06": 1.35, "DD-r²SCAN": 1.35, "HISS": 1.72, "r²SCAN": 0.96}, "level_above_valence_band_eV": {"HSE06": 1.13, "DD-r²SCAN": 1.05, "HISS": 1.29, "r²SCAN": 0.85}, "distance_between_the_minima_u½Å": {"HSE06": 1.77, "DD-r²SCAN": 1.64, "HISS": 1.64, "r²SCAN": 1.64}, "longest_move_of_an_atom_Å": {"HSE06": 0.14, "DD-r²SCAN": 0.12, "HISS": 0.11, "r²SCAN": 0.14}, "part_of_each_relaxation_energy_from_ions_beyond_the_cell_eV": 0.01, "states": [{"charge": 1, "net_spin_μB": 0, "structure_in_HSE06": "One B lies 0.53 Å from a 4-fold site of Ga, with 3 As at 2.07 Å. One S lies on a 4-fold site of As, with 3 Ga at 2.40 Å and 1 B at 3.02 Å. Those two atoms are 3.02 Å apart.", "relaxation_energy_eV": {"HSE06": 0.12, "DD-r²SCAN": 0.12, "HISS": 0.13, "r²SCAN": 0.11}, "phonon_energy_meV": {"HSE06": 16, "DD-r²SCAN": 18, "HISS": 18, "r²SCAN": 17}, "Huang_Rhys_factor": {"HSE06": 7.0, "DD-r²SCAN": 6.3, "HISS": 6.5, "r²SCAN": 6.2}}, {"charge": 0, "net_spin_μB": 1, "structure_in_HSE06": "One B lies 0.67 Å from a 4-fold site of Ga, with 3 As at 2.05 Å. One S lies on a 4-fold site of As, with 3 Ga at 2.36 to 2.37 Å. Those two atoms are 3.29 Å apart.", "relaxation_energy_eV": {"HSE06": 0.14, "DD-r²SCAN": 0.13, "HISS": 0.14, "r²SCAN": 0.12}, "phonon_energy_meV": {"HSE06": 18, "DD-r²SCAN": 19, "HISS": 20, "r²SCAN": 18}, "Huang_Rhys_factor": {"HSE06": 7.2, "DD-r²SCAN": 6.4, "HISS": 6.7, "r²SCAN": 6.3}}], "electron_capture": {"reaction": "B_Ga–S_As(+1) + e⁻ → B_Ga–S_As(0)", "centre": "attractive", "energy_released_eV": {"HSE06": 0.22, "DD-r²SCAN": 0.29, "HISS": 0.42, "r²SCAN": 0.11}, "barrier_rests_on_an_extended_curve_in": "HSE06", "barrier_on_the_curves_eV": {"HSE06": 0.01, "DD-r²SCAN": 0.04, "HISS": 0.12, "r²SCAN": 0.0}, "Marcus's_barrier_eV": {"HSE06": 0.02, "DD-r²SCAN": 0.06, "HISS": 0.16, "r²SCAN": 0.0}, "emitted_light_eV": {"HSE06": 0.08, "DD-r²SCAN": 0.17, "HISS": 0.29}, "its_width_at_0_K_eV": {"DD-r²SCAN": 0.12, "HISS": 0.13}, "absorbed_light_that_frees_the_carrier_eV": {"HSE06": 0.34, "DD-r²SCAN": 0.41, "HISS": 0.55, "r²SCAN": 0.22}, "direct_multiphonon_cross_section_at_300_K_cm²": {"HSE06": 2.4e-14, "DD-r²SCAN": 9.5e-15, "HISS": 9.7e-16, "r²SCAN": 1.8e-14}, "its_range_among_the_hybrids_in_decades": 1.4, "in_HSE06": {"coupling_eV_per_u½Å": 0.022, "coupling_taken_at": "B_Ga–S_As(0)", "Sommerfeld_factor_at_300_K": 3.2, "coefficient_at_300_K_cm³_per_s": 1.1e-06, "cross_section_cm²": {"150 K": 4.3e-14, "450 K": 1.6e-14}, "its_activation_energy_near_300_K_eV": -0.03}}, "hole_capture": {"reaction": "B_Ga–S_As(0) + h⁺ → B_Ga–S_As(+1)", "centre": "neutral", "energy_released_eV": {"HSE06": 1.13, "DD-r²SCAN": 1.05, "HISS": 1.29, "r²SCAN": 0.85}, "barrier_on_the_curves_eV": {"HSE06": 2.22, "DD-r²SCAN": 2.02, "HISS": "over 2.5", "r²SCAN": 1.24}, "Marcus's_barrier_eV": {"HSE06": 1.88, "DD-r²SCAN": 1.75, "HISS": "over 2.5", "r²SCAN": 1.13}, "emitted_light_eV": {"HSE06": 1.0, "DD-r²SCAN": 0.93, "HISS": 1.16, "r²SCAN": 0.73}, "its_width_at_0_K_eV": {"HSE06": 0.11, "DD-r²SCAN": 0.11, "HISS": 0.12, "r²SCAN": 0.11}, "absorbed_light_that_frees_the_carrier_eV": {"HSE06": 1.27, "DD-r²SCAN": 1.18, "HISS": 1.43}, "doubts_on_the_cross_section": "In HSE06 the capture releases over three times its relaxation energy, where one vibration gives far too little, and other routes usually take over.", "direct_multiphonon_cross_section_at_300_K_cm²": {"HSE06": "under 1e-24", "DD-r²SCAN": "under 1e-24", "HISS": "under 1e-24", "r²SCAN": "under 1e-24"}, "in_HSE06": {"coupling_eV_per_u½Å": 0.013, "coupling_taken_at": "B_Ga–S_As(+1)", "Sommerfeld_factor_at_300_K": 1.0}}, "agreement_between_methods": {"the_level_lies": {"in the gap's upper half": "HSE06, DD-r²SCAN, HISS and r²SCAN"}, "the_lower_barrier_on_the_curves_is": {"the electron's": "HSE06, DD-r²SCAN, HISS and r²SCAN"}, "the_electron's_capture_is": {"inverted": "HSE06, DD-r²SCAN and HISS", "not inverted": "r²SCAN"}, "the_hole's_capture_is": {"inverted": "HSE06, DD-r²SCAN, HISS and r²SCAN"}, "range_of_λ_among_the_hybrids_as_percent_of_its_mean": 7}, "atoms_in_HSE06": {"orbital_that_takes_the_carrier": "By Löwdin's projections at x = 0.5 and one k-point, which can make like atoms differ, it has 49% on B1 (mostly p), and 8% on the half of the atoms that is furthest from the defect.", "bonds_and_near_distances_that_change_most_Å_from_+1_to_0": ["Ga5–As3 2.511 → 2.459", "As1–Ga4 2.511 → 2.459", "As2–Ga6 2.511 → 2.459", "Ga1–S1 2.397 → 2.365", "Ga2–S1 2.397 → 2.365", "Ga3–S1 2.397 → 2.365"], "columns": "atom | place at x = 0, in Å from the defect's middle | move to x = 1, in Å | moments at x = 0 and 1, in μB | Bader charges likewise", "nearest_atoms": ["B1 | 0.87 -0.87 0.87 | 0.08 -0.08 0.08 | 0.00 0.41 | 0.21 0.18", "S1 | -0.87 0.87 -0.87 | -0.07 0.07 -0.07 | 0.00 0.03 | -0.95 -0.96", "As1 | 1.86 0.65 1.86 | 0.02 -0.03 0.02 | 0.00 0.05 | -0.61 -0.64", "As2 | 1.86 -1.86 -0.65 | 0.02 -0.02 0.03 | 0.00 0.05 | -0.61 -0.64", "As3 | -0.65 -1.86 1.86 | 0.03 -0.02 0.02 | 0.00 0.05 | -0.61 -0.64", "Ga1 | 0.49 2.27 -2.27 | -0.02 0.02 -0.02 | 0.00 0.00 | 0.93 0.93", "Ga2 | -2.27 2.27 0.49 | -0.02 0.02 -0.02 | 0.00 0.00 | 0.93 0.93", "Ga3 | -2.27 -0.49 -2.27 | -0.02 0.02 -0.02 | 0.00 0.00 | 0.93 0.93", "Ga4 | 3.40 -0.61 3.40 | 0.00 0.03 0.00 | 0.00 0.03 | 0.81 0.80", "Ga5 | 0.61 -3.40 3.40 | -0.03 0.00 0.00 | 0.00 0.03 | 0.81 0.80", "Ga6 | 3.40 -3.40 0.61 | 0.00 0.00 -0.03 | 0.00 0.03 | 0.81 0.80"]}, "curves_in_HSE06": {"columns": "x | Q in u½Å | the cell's energy in eV above its own minimum, of B_Ga–S_As(+1) | of B_Ga–S_As(0). Brackets mark a point that the curve leaves out, as one charge's electrons are changing their state there or before it, and a dash one that wasn't obtained.", "points": ["-5.13 | -9.09 | 2.856 | –", "-4.45 | -7.88 | 1.690 | –", "-2.62 | -4.64 | 0.540 | (1.031)", "-1.15 | -2.04 | 0.123 | (0.539)", "0.00 | 0.00 | 0.000 | 0.125", "0.25 | 0.44 | 0.006 | 0.071", "0.50 | 0.89 | 0.026 | 0.031", "0.75 | 1.33 | 0.060 | 0.008", "1.00 | 1.77 | 0.109 | 0.000", "2.05 | 3.63 | 0.479 | 0.140", "3.17 | 5.61 | 1.187 | 0.600", "4.31 | 7.64 | 2.249 | 1.400", "5.51 | 9.77 | 3.723 | 2.601"]}, "host_crystal": {"primitive_cell_Å": ["2.8340 -2.8341 0.0000", "-2.8340 0.0000 -2.8340", "2.8340 2.8341 0.0000"], "supercell_matrix": [[3, 6, 3], [3, 0, 3], [3, 0, -3]], "nearest_image_Å": 17, "means_over_directions_in_r²SCAN": {"optical_permittivity": 11.67, "static_permittivity": 13.6, "mean_longitudinal_optical_phonon_meV": 36}, "masses_of_one_band_and_valley_in_HSE06": {"electron": {"density_of_states": 0.061, "harmonic_mean": 0.061}, "hole": {"density_of_states": 0.58, "harmonic_mean": 0.13}}}, "notes_on_the_results": {"notes_with_values_in_HSE06_unless_they_name_another_method": ["This B_Ga–S_As(+1) lies 0.07 eV above the lowest that was found at that charge, though at one k-point that may only reflect how it's turned. The level between the two charges' lowest states is at 1.20 eV from the valence band's edge.", "In the search for starts this pair at +1 and 0 lay above its separated parts at every Fermi level, so there it isn't bound, and would last only while they can't move.", "In this host bonds that should be equal can come out slightly unequal. "]}, "run_times": ["HSE06 relaxation and search for lower electronic states in our DFT code, 3 runs (216 atoms): 29 to 35 s each on one H100.", "HSE06 in our DFT code: both charges' relaxations, the points of both curves, and the searches for lower electronic states (216 atoms): 250 s on one H100.", "HSE06 relaxation of the perfect supercell, and band edges in the primitive cell, in our DFT code (216 atoms): 13 s on one H200.", "HSE06 electron–phonon couplings with the band edges in our DFT code (216 atoms): 173 s on one H100.", "DD-r²SCAN in our DFT code: both charges' relaxations, the points of both curves, and the searches for lower electronic states (216 atoms): 298 s on one H100.", "DD-r²SCAN relaxation of the perfect supercell, and band edges in the primitive cell, in our DFT code (216 atoms): 17 s on one H100.", "HISS in our DFT code: both charges' relaxations, the points of both curves, and the searches for lower electronic states (216 atoms): 283 s on one H100.", "HISS relaxation of the perfect supercell, and band edges in the primitive cell, in our DFT code (216 atoms): 24 s on one H100.", "r²SCAN in our DFT code: both charges' relaxations, the points of both curves, and the searches for lower electronic states (216 atoms): 1,622 s on 32 vCPUs (Intel Xeon 6975P-C).", "r²SCAN relaxation of the perfect supercell, and band edges in the primitive cell, in our DFT code (216 atoms): 34 s on 32 vCPUs (AMD EPYC)."]}